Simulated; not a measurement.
{"formula": "Zn2Ni3O8", "space_group": "C2/m", "property": "lattice thermal conductivity", "of": {"temperature_K": 600}, "method": {"name": "the phonons' Boltzmann equation with three-phonon, four-phonon and isotope scattering, and wave-like tunnelling between branches, on forces from r²SCAN+U", "program": "The DFT code, phono3py 4.13 and FourPhonon 1.3, with our own scripts for the force constants", "known_error": "In our test of r²SCAN near 300 K on 44 crystals that are bonded in three dimensions, it lay typically 13% above single crystals' measured values and 50% above polycrystals', and one in ten was off by a factor of 2."}, "notes": ["The crystal is taken as perfectly ordered, and any mixing of its elements on one kind of site, as in a solid solution, would usually lower the conductivity, and greatly if their masses differ widely.", "The conductivity is a mean over directions, for the perfect lattice as it is at 0 K, whether or not that survives to this temperature.", "The force constants were fitted to the forces in 108 randomly displaced supercells, with Born charges found by perturbation theory with r²SCAN+U.", "The strongest bonds set the cubic forces' share, which says little of a loosely held atom.", "The carriers' medians are weighted by the heat that each mode carries, and that of the free path needn't be the product of the other two. These medians follow whichever modes still carry the heat, so more scattering can raise them.", "Branches are counted from the lowest at each wavevector.", "The phonons' mesh has 630 wavevectors, and a listed mode's share of the heat is that of all its equivalent wavevectors together. The modes nearest Γ also stand for the longer waves that the mesh misses, so their shares, and those of the lowest frequencies, depend on the mesh.", "Tunnelling between branches is in the conductivity, and is left out of the shares of the heat and of the medians.", "The grains' walls are taken to scatter every phonon. The values by axis within one grain have the bulk crystal's tunnelling.", "An element's sites are numbered in the order in which the structure lists them.", "Wavevectors q are in the reciprocal axes of the conventional cell.", "The remaining notes are on the crystal's structure and ground state.", "In a compound of low-spin Fe, Co or Ni without moments, the gap in r²SCAN+U can be too wide as well as too narrow."], "caution": "The crystal's structure or ground state is in some doubt; see the notes after the results.", "values": {"conductivity_W_per_m_K": 7.8, "conductivity_by_axis_W_per_m_K": {"a": 5.8, "b": 8.0, "c": 9.8}, "principal_conductivities_W_per_m_K": [5.5, 8.0, 9.8], "isotopically_pure_conductivity_W_per_m_K": 7.9, "conductivity_in_100_nm_grains_W_per_m_K": 5.3, "conductivity_by_axis_within_one_100_nm_grain_W_per_m_K": {"a": 3.5, "b": 5.9, "c": 6.7}, "frequency_below_which_heat_is_carried_in_100_nm_grains_cm-1": {"50%": 89, "90%": 321}, "percent_of_heat_by_the_lowest_three_branches_in_100_nm_grains": 71, "lattice_thermal_diffusivity_mm2_per_s": 2.0, "isochoric_heat_capacity_MJ_per_m3_K": 3.88, "heat_carriers": {"median_free_path_nm": 35, "median_speed_km_per_s": 3.9, "median_lifetime_ps": 8.2, "percent_of_heat_capacity_that_carries_half_the_heat": 0.56}, "frequency_below_which_heat_is_carried_cm-1": {"50%": 73, "90%": 267}, "percent_of_heat_by_frequency_cm-1": {"0 to 50": 28, "50 to 100": 43, "100 to 150": 11, "150 to 200": 4, "200 to 250": 3, "250 to 300": 4, "300 to 350": 2, "350 to 400": 2, "over 400": 4}, "percent_of_heat_by_branch": {"1": 25, "2": 33, "3": 22, "4": 2, "5": 1, "6": 1, "7 to 39": 16}, "modes_that_carry_the_most_heat": [{"branch": 3, "at": "q = (0, 0, 1/9)", "equivalent_wavevectors": 2, "frequency_cm-1": 56, "speed_km_per_s": 7.2, "lifetime_ps": 26, "percent_of_heat": 3.4}, {"branch": 3, "at": "q = (1/5, 0, 0)", "equivalent_wavevectors": 2, "frequency_cm-1": 48, "speed_km_per_s": 6.6, "lifetime_ps": 30, "percent_of_heat": 3.0}, {"branch": 1, "at": "q = (0, 0, 1/9)", "equivalent_wavevectors": 2, "frequency_cm-1": 23, "speed_km_per_s": 3.9, "lifetime_ps": 70, "percent_of_heat": 2.7}, {"branch": 3, "at": "q = (0, 1/7, 0)", "equivalent_wavevectors": 2, "frequency_cm-1": 64, "speed_km_per_s": 7.1, "lifetime_ps": 16, "percent_of_heat": 2.5}, {"branch": 3, "at": "q = (1/5, 0, −1/9)", "equivalent_wavevectors": 2, "frequency_cm-1": 66, "speed_km_per_s": 7.1, "lifetime_ps": 18, "percent_of_heat": 2.2}, {"branch": 2, "at": "q = (1/5, 0, −1/9)", "equivalent_wavevectors": 2, "frequency_cm-1": 33, "speed_km_per_s": 4.1, "lifetime_ps": 52, "percent_of_heat": 2.1}, {"branch": 1, "at": "q = (1/5, 1/7, 0)", "equivalent_wavevectors": 4, "frequency_cm-1": 40, "speed_km_per_s": 3.9, "lifetime_ps": 30, "percent_of_heat": 2.1}, {"branch": 2, "at": "q = (0, 1/7, 1/9)", "equivalent_wavevectors": 4, "frequency_cm-1": 49, "speed_km_per_s": 4.0, "lifetime_ps": 28, "percent_of_heat": 2.1}], "heat_capacity_weighted_anharmonic_linewidth_percent_of_frequency": 2.3, "cubic_forces_at_classical_thermal_displacements_percent_of_harmonic": 19, "four_phonon_percent_of_heat_carrying_phonons_scattering": 13, "tunnelling_percent_of_conductivity": 7}, "structure": {"cell": {"a": 9.675, "b": 5.577, "c": 4.802, "beta": 103.52}, "sites": [["Zn", "4i", 0.2908, 0, 0.8847], ["Ni", "2a", 0, 0, 0], ["Ni", "4h", 0, 0.2516, 0.5], ["O", "4i", 0.1011, 0, 0.3791], ["O", "4i", 0.392, 0, 0.5816], ["O", "8j", 0.1132, 0.2262, 0.8712]], "relaxed_in": "r²SCAN+U (U = 2.4 eV on Ni)", "starting_structure": "a calculated one from the Alexandria database"}, "ground_state": {"method": "r²SCAN+U", "program": "dft", "energy_above_hull_meV_per_atom": 81, "magnetic_order": "none"}, "notes_on_the_results": {"notes": ["The direction of the lowest principal value lies along the normal to b and c.", "The conductivity would be 15% higher without four-phonon scattering, and unchanged in the relaxation-time approximation.", "Our own correction for the longest sound waves, which phono3py's mesh samples poorly, gives 14% of the conductivity.", "Tunnelling isn't calculated again for the mean values without four-phonon scattering, with one isotope of each element and in grains, but is held at 0.53 W/(m K).", "By the fitted force constants, the lowest optical mode at Γ is 136 cm⁻¹, with 97% of its kinetic energy on Zn; and the lowest mode of the waves that double the cell, at the zone-boundary point q = (1, 0, 0), is 49 cm⁻¹, moving the atoms mostly along c, with 42% of its kinetic energy on Ni (28% on Ni2 and 14% on Ni1), 29% on Zn and 29% on O (13% on O3 and 10% on O1).", "A separate calculation of its harmonic spectrum, by frozen waves, found no imaginary mode at its own wavevectors.", "The remaining notes are on the crystal's structure and ground state.", "Learned potentials relaxed some other structures of this formula and put them higher, and DFT didn't calculate them, so one may still be lower."]}, "run_times": {"this_property": ["Drawing of randomly displaced supercells: 2 s on 4 vCPUs (Intel Xeon).", "r²SCAN+U single point, 90 runs: from 8 s (52 atoms, 12 k-points) to 36 s (65 atoms, 3×3×3 k-mesh) on 16 vCPUs (AMD EPYC), summing to 26 min.", "r²SCAN+U single point, 22 runs (39 atoms): from 23 s to 33 s (both of those: 18 k-points) on 4 vCPUs (AMD EPYC), summing to 11 min.", "r²SCAN+U DFPT permittivity and Born charges with their ground state (13 atoms, 216 k-points, 288-point k-mesh for the field's response in a reduced basis): 4.6 min on 16 vCPUs (AMD EPYC).", "phono3py and FourPhonon, phonon Boltzmann transport with three-phonon scattering and randomly sampled four-phonon processes, after a fit of force constants to given forces (13 atoms, 630 three-phonon q-points): 6.5 min on 16 vCPUs (AMD EPYC).", "Together these used 11 vCPU-hours."]}}